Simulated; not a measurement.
{"formula": "PrRe4Si2", "space_group": "Cmmm", "property": "surface energy and work function", "of": {"face": "(0 1 0)", "termination": "half a plane of Pr, with Si at 1.26 Å beneath it as cut"}, "method": {"name": "r²SCAN on a slab", "program": "our DFT code", "known_error": "In our r²SCAN tests, work functions were 0.2 eV too low on average and up to 0.7 (37 faces of 16 crystals), and five elements' mean surface energies within 21% of measurement; compounds' are untested."}, "notes": ["The surface stress is rough: in our test on one face of a metal, it went from 0.8 to 1.9 N/m with the mesh and the thickness.", "The cut leaves half of one plane on each side, and a face that ends in a whole plane can have very different values.", "The cut breaks 23.1 Pr–Re (3.39 to 3.45 Å), 23.1 Pr–Si (3.20 Å) and 5.8 Si–Si (2.52 Å) bonds per nm², for the two new faces together.", "The slab is bare and stoichiometric. A learned potential (PET-OMat) chose its cut and starting positions, from which r²SCAN relaxed it. A reconstruction may have been missed, and no other thickness was tried.", "The values leave out spin–orbit coupling.", "The remaining notes are on the crystal's structure and ground state.", "A real form can lie above another if it is made at high pressure or temperature. DFT can also misrank two forms, as r²SCAN puts rutile above anatase, and hcp Co above bcc.", "Pr is calculated as trivalent, with its 4f electrons held in the core, so their moment and levels are left out. Its PAW file is pslibrary's, regenerated with an added f projector that was set by agreement with VASP.", "The ground state's values with spin–orbit coupling are our DFT code's without it, plus the changes that VASP finds in r²SCAN, since our DFT code can't add it with our PAW files that hold 4f electrons in the core."], "caution": "The crystal's structure or ground state is in some doubt; see the notes after the results.", "values": {"surface_energy_J_per_m2": 1.83, "work_function_eV": 2.15, "tensile_surface_stress_averaged_over_directions_N_per_m": 0.3, "outer_atoms_move_out_from_slab_middle_A": {"Pr": -0.34}}, "structure": {"cell": {"a": 4.179, "b": 13.913, "c": 4.148}, "sites": [["Pr", "2a", 0, 0, 0], ["Re", "4i", 0, 0.3027, 0], ["Re", "4j", 0, 0.1925, 0.5], ["Si", "4j", 0, 0.4095, 0.5]], "relaxed_in": "r²SCAN", "starting_structure": "a calculated one from the Materials Project", "slab": {"atoms": 28, "thickness_A": 13.9, "surface_cell": {"a": 5.89, "b": 5.89, "gamma": 89.6}}}, "ground_state": {"method": "r²SCAN", "program": "our DFT code", "energy_above_hull_meV_per_atom": 10, "magnetic_order_without_4f_moments": "none"}, "notes_on_the_results": {"notes": ["Another cut of this face gives 1.57 J/m², as the mean of its two sides.", "The remaining notes are on the crystal's structure and ground state.", "The crystal lies 10 meV per atom above another structure of this formula, one built by analogy with a form of NdRe₄Si₂, in space group Pnnm."]}, "run_times": {"this_property": ["The learned potential PET-OMat, first guess at the structure, which DFT may not use (7 atoms): 11 s on 4 vCPUs (AMD EPYC).", "The learned potential PET-OMat, screening and relaxations of candidate slabs, 3 runs (at most 112 atoms): from 36 s (1 face) to 2.6 min (13 faces) on 16 vCPUs (AMD EPYC), summing to 3.8 min.", "Our DFT code, r²SCAN relaxation in a fixed cell (14 atoms, 81 k-points, cell with vacuum, 5 steps): 68 s on 4 vCPUs (Intel Xeon Platinum 8259CL).", "Our DFT code, r²SCAN relaxation in a fixed cell (28 atoms, 49 k-points, cell with vacuum, 5 steps): 4 s on one H100 GPU.", "Our DFT code, r²SCAN relaxation in a fixed cell, 4 runs (cell with vacuum): from 54 s (28 atoms, 45 k-points, 6 steps) to 2.9 min (56 atoms, 27 k-points, 6 steps) on 16 vCPUs (Intel Xeon), summing to 8.0 min.", "Our DFT code, r²SCAN single point, 4 runs: from 51 s (7 atoms, 1,820 k-points) to 72 s (14 atoms, 10×10×10 k-mesh) on 4 vCPUs, summing to 4.0 min.", "Our DFT code, r²SCAN single point, 8 runs: from 23 s (7 atoms, 1,904 k-points) to 3.2 min (56 atoms, 52 k-points, cell with vacuum) on 16 vCPUs (Intel Xeon), summing to 10 min.", "Together these used 6.2 vCPU-hours and 4 s of an H100.", "These runs were for 6 cuts of its faces together."]}}